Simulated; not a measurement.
{"formula": "La2RhSn2", "space_group": "C2/m", "property": "Mössbauer parameters", "of": {"nucleus": "119Sn"}, "method": {"name": "r²SCAN", "program": "dft", "known_error": "In our tests its isomer shifts missed 27 measured ones by 0.12 mm/s on average, and its splittings were typically a quarter off, and too large for tin(II)."}, "notes": ["The parameters are for atoms at rest. Velocities are for the γ ray of 23.87 keV. The splitting has the sign of eQVzz, for the excited level's tabulated quadrupole moment Q of −132 mb (Stone, IAEA, INDC(NDS)-0833, 2021). A site's number counts its element's sites in the structure's order.", "The isomer shift is against CaSnO₃ or SnO₂, from the density at the nucleus by a straight line that is fitted to the measured shifts of 27 sites. How well it ranks similar crystals hasn't been tested.", "Spin–orbit coupling is left out, which can move the gradients at and beside Sn. In our tests it moved some heavy elements' by next to nothing, and Bi's in Bi₂Se₃ by over half.", "Where the asymmetry is near 1, the signs and Vzz's axis say little."], "structure": {"cell": {"a": 12.022, "b": 4.274, "c": 12.526, "beta": 118.37}, "sites": [["La", "4i", 0.0727, 0, 0.3556], ["La", "4i", 0.2029, 0, 0.1174], ["Rh", "4i", 0.2764, 0, 0.7065], ["Sn", "4i", 0.3723, 0, 0.4084], ["Sn", "4i", 0.4825, 0, 0.1116]], "relaxed_in": "r²SCAN", "starting_structure": "a calculated one from the Alexandria database"}, "values": {"sites": {"Sn1": {"isomer_shift_mm_per_s": 1.88, "quadrupole_splitting_mm_per_s": -0.65, "Vzz_1e21_V_per_m2": 6.95, "asymmetry": 0.88, "Vzz_axis": "towards a neighbouring Sn"}, "Sn2": {"isomer_shift_mm_per_s": 1.93, "quadrupole_splitting_mm_per_s": -1.43, "Vzz_1e21_V_per_m2": 15.4, "asymmetry": 0.87, "Vzz_axis": "towards a neighbouring Sn"}}, "mean_isomer_shift_mm_per_s": 1.9}, "ground_state": {"method": "r²SCAN", "program": "dft", "energy_above_hull_meV_per_atom": 46, "magnetic_order": "none"}, "notes_on_the_results": {"notes": ["By Löwdin's projections, Sn1's valence shell holds 1.37 s and 2.97 p electrons, of which the p orbital along the axis of Vzz holds 0.88 electrons, and the two across it 1.05 each on average; Sn2's valence shell holds 1.39 s and 2.98 p electrons, of which the p orbital along the axis of Vzz holds 0.86 electrons, and the two across it 1.06 each on average. These counts move charge from anions to cations, so they compare only between sites with like neighbours, and to about 0.03 electron. In our tests such counts followed large changes of a gradient, but not always those of about 10%. In a few test crystals an s electron was worth about +3.6 mm/s of shift, and a p electron −0.4."]}, "run_times": {"this_property": ["r²SCAN single point with electric field gradients, 2 runs (10 atoms): 23 s (675 k-points) and 49 s (1,600 k-points) on 16 vCPUs (AMD EPYC).", "r²SCAN single point (10 atoms, 320 k-points): 19 s on 16 vCPUs (AMD EPYC).", "Together these used 24 vCPU-minutes."]}}